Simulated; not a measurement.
{"formula": "In3AlAs4", "space_group": "P-43m", "property": "orbital make-up of the electronic states", "method": {"name": "r²SCAN+rVV10, with Löwdin's projections of the states", "program": "our DFT code", "known_error": "In our tests on 61 crystals, our DFT code and VASP agreed within 0.05 eV on a centre and 1 point on a share nine times in ten, but another choice of orbitals often changes a share by 10 to 60% of itself, and typically moves a centre by 0.1 eV, or by 0.3 for an early metal's d and 0.7 for a metal's p."}, "notes": ["Our DFT code projects the states on free atoms' orbitals, made orthogonal by Löwdin's method, and our own script averages over energy, so counts and shares are approximate.", "A shell's centre is the mean energy of the middle 80% of its filled states, over all its element's atoms, and its marks are the means around their 10% and 90% points. Its count includes its share of the bonds, so a formally empty shell has one too.", "Energies are from the valence-band top, and states are counted down to −17 eV. A shell may have gaps between its marks, so its centre is a mean and needn't be a level. Weight in a distant band can pull a mark far out, and the centre too.", "The shares of the highest filled and the lowest empty state are means over any states that are degenerate with them. Those within 0.3 eV can differ, since a flatter band nearby can outweigh that state.", "The rest of the states lies in shells that aren't named, such as most elements' outer s, or in no orbital, as between the atoms.", "These states are calculated without spin–orbit coupling, which would split In 5p."], "caution": "Some of these results are doubtful; see the notes after them.", "values": {"filled_shells": {"In 5s": {"electrons_per_atom": 1.0, "centre_eV": -5.77, "lower_mark_eV": -11.0, "upper_mark_eV": -3.0}, "In 5p": {"electrons_per_atom": 1.7, "centre_eV": null, "lower_mark_eV": null, "upper_mark_eV": -1.0}, "Al 3p": {"electrons_per_atom": 1.7, "centre_eV": null, "lower_mark_eV": null, "upper_mark_eV": -1.6}, "As 4s": {"electrons_per_atom": 1.5, "centre_eV": -10.62, "lower_mark_eV": -12.1, "upper_mark_eV": -7.2}, "As 4p": {"electrons_per_atom": 3.8, "centre_eV": -2.53, "lower_mark_eV": -5.4, "upper_mark_eV": -0.7}}, "shares_within_0.3_eV_of_the_valence_band_top_percent": {"As 4p": 85, "In 5p": 11, "Al 3p": 1, "As 4s": 1, "the rest": 2}, "shares_within_0.3_eV_of_the_conduction_band_bottom_percent": {"In 5s": 41, "As 4s": 32, "As 4p": 10, "In 5p": 3, "the rest": 13}, "shares_of_the_highest_filled_state_percent": {"As 4p": 87, "In 5p": 10, "As 4s": 1, "the rest": 3}, "shares_of_the_lowest_empty_state_percent": {"In 5s": 47, "As 4s": 36, "As 4p": 1, "the rest": 15}}, "structure": {"cell": {"a": 5.972}, "sites": [["In", "3c", 0, 0.5, 0.5], ["Al", "1a", 0, 0, 0], ["As", "4e", 0.2391, 0.2391, 0.2391]], "relaxed_in": "r²SCAN+rVV10", "starting_structure": "an ordered model of a disordered alloy, made by putting other elements into a structure from the Materials Project or the Crystallography Open Database and relaxing it with the learned potential PET-OMat"}, "ground_state": {"method": "r²SCAN+rVV10", "program": "our DFT code", "energy_above_hull_meV_per_atom": 8, "magnetic_order": "none"}, "notes_on_the_results": {"notes": ["Part of In 5p lies far down, among the s bands, which pull its lower mark down to −10.8 eV, and can pull its centre too, which comes out at −4.00 eV, so neither is given as a value.", "Part of Al 3p lies far down, among the s bands, which pull its lower mark down to −10.8 eV, and can pull its centre too, which comes out at −4.55 eV, so neither is given as a value.", "At the conduction-band bottom the band is so light that few k-points lie near it, so the shares within 0.3 eV of it may be off by 10 points.", "The remaining notes are on the crystal's structure and ground state.", "At its size, the gap in r²SCAN+rVV10 is typically 20 to 40% too narrow, by our tests, and can be under half the real one."]}, "run_times": {"this_property": ["Our DFT code, r²SCAN+rVV10 single point with density of states (8 atoms, 5×5×5 k-mesh, 10×10×10 k-mesh for the density of states): 9 s on 16 vCPUs (AMD EPYC)."]}}